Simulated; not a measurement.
{"formula": "NiSn2F6", "space_group": "P-3", "property": "band gap and magnetic moments under pressure", "method": {"name": "r²SCAN+U+rVV10 (U = 2.4 eV on Ni), from cells of slightly less and more volume with the shape and atoms relaxed, at 0 K", "program": "dft", "known_error": "In our tests of r²SCAN on nine mostly stiff crystals without moments, the gap's dE/d ln V was on average 1.0 eV from the measured one and its dE/dP 7 meV per GPa, though a soft crystal's error per GPa can be many times that, and those tests say nothing of a magnet's slopes."}, "notes": ["Its molecules, chains or layers are only weakly bound to one another, so the modulus, and any slope per GPa, is rough.", "The slopes leave out spin–orbit coupling, which can change them.", "The remaining notes are on the crystal's structure and ground state.", "In our tests on five chlorides and bromides, the gap in r²SCAN with a U was up to 1.5 eV too narrow. We have tested no fluoride, whose gap may be several eV too narrow.", "r²SCAN+U+rVV10 can choose the wrong magnetic order, or give one to a crystal that really has none."], "caution": "Some of these results are doubtful; see the notes after them.", "values": {"gap_slope_with_pressure_meV_per_GPa": -28.3, "gap_slope_with_log_volume_eV": 0.81, "least_direct_gap_slope_with_log_volume_eV": 0.81, "log_moment_slope_with_log_volume": 0.0, "hydrostatic_bulk_modulus_GPa": 28.7}, "structure": {"cell": {"a": 5.816, "c": 4.27}, "sites": [["Ni", "1a", 0, 0, 0], ["Sn", "2d", "1/3", "2/3", 0.1655], ["F", "6g", 0.1157, 0.3534, 0.7892]], "relaxed_in": "r²SCAN+U+rVV10 (U = 2.4 eV on Ni)", "starting_structure": "a calculated one from the Alexandria database"}, "ground_state": {"method": "r²SCAN+U+rVV10", "program": "dft", "energy_above_hull_meV_per_atom": 95, "band_gap_eV": 3.71, "band_gap_with_spin_orbit_eV": 3.7, "magnetic_order": "antiferromagnetic", "kind_of_order_is_decided_in_this_method": false}, "notes_on_the_results": {"notes": ["With 2% less and more volume (steps of 0.02 in ln V), and the shape and atoms relaxed, in the same magnetic order, the pressure changes by +0.64 and −0.51 GPa, which is a bulk modulus of 28.7 GPa. Each 1% of volume changes a by 0.17% and c by 0.65%.", "The r²SCAN+U+rVV10 gap changes by −17 meV when squeezed and by +15 meV when stretched, so dE/d ln V is 0.81 eV and dE/dP is −28.3 meV per GPa.", "The gap stays direct, so the least direct gap has nearly the same slope.", "The integral of the spin density's size, which is 0.23 μB per atom, changes by +0.01% when squeezed and by −0.01% when stretched, so d ln m/d ln V is 0.00.", "A slope of under 1 eV in the volume is within the method's error, so even its sign is unsure.", "The remaining notes are on the crystal's structure and ground state.", "Another structure of this formula, one from Alexandria in space group C2/c, lies 8 meV per atom below the crystal.", "The magnetic order is undecided, since the lowest states are too close to rank with confidence.", "The gap depends on the order: in r²SCAN+U+rVV10 and on the same k-points, another state, with a net moment of 2.0 μB per formula unit, has a gap that is 0.14 eV narrower."]}, "run_times": {"this_property": ["r²SCAN+U+rVV10 relaxation in a fixed cell, 9 runs (18 atoms, 175 k-points, spin-polarised): from 32 s (2 steps) to 83 s (5 steps) on 16 vCPUs (AMD EPYC), summing to 7.7 min.", "r²SCAN+U+rVV10 single point with band energies, 3 runs (18 atoms, 175 k-points, bands at 69 k-points, spin-polarised): 28 to 39 s each on 16 vCPUs (AMD EPYC), summing to 1.7 min.", "Together these used 2.5 vCPU-hours."]}}